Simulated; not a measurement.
{"formula": "TaPdAl", "space_group": "I4mm", "property": "electric field gradients and quadrupole couplings", "method": {"name": "r²SCAN", "program": "our DFT code", "known_error": "In our tests on 74 crystals, 83 quadrupole couplings of various elements lay typically 10% from the measured ones, and within 25% four times in five, though small ones can be far off."}, "notes": ["The gradients are for atoms at rest. Vzz is the tensor's principal value of largest size. A coupling is the size of eQVzz/h, for the isotope's tabulated quadrupole moment Q (Stone, IAEA, INDC(NDS)-0833, 2021).", "Spin–orbit coupling is left out, which can move the gradients at and beside Ta. In our tests it moved some heavy elements' by next to nothing, and Bi's in Bi₂Se₃ by over half.", "The gradient at Pd is what is left of large parts that cancel. In our repeats of gradients over 0.3 × 10²¹ V/m² that passed our other checks, our DFT code's and VASP's sizes differed by over a quarter at 3 of 36 sites of Pd and 12 of 55 of Pt."], "caution": "Some of these results are doubtful; see the notes after them.", "structure": {"cell": {"a": 2.88, "c": 11.15}, "sites": [["Ta", "2a", 0, 0, 0], ["Pd", "2a", 0, 0, 0.316], ["Al", "2a", 0, 0, 0.6726]], "relaxed_in": "r²SCAN", "starting_structure": "a calculated one from the Alexandria database"}, "values": {"sites": {"Ta": {"Vzz_1e21_V_per_m2": 9.99, "asymmetry": 0.0, "isotope": "181Ta", "quadrupole_coupling_size_MHz": 766, "highest_NQR_line_MHz": 164}, "Pd": {"Vzz_1e21_V_per_m2": -0.26, "asymmetry": 0.0, "isotope": "105Pd", "quadrupole_coupling_size_MHz": 4.18, "highest_NQR_line_MHz": 1.26}, "Al": {"Vzz_1e21_V_per_m2": -0.92, "asymmetry": 0.0, "Vzz_axis": "along c", "isotope": "27Al", "quadrupole_coupling_size_MHz": 3.26, "highest_NQR_line_MHz": 0.977}}}, "ground_state": {"method": "r²SCAN", "program": "our DFT code", "energy_above_hull_meV_per_atom": 64, "magnetic_order": "none"}, "notes_on_the_results": {"notes": ["By Löwdin's projections, Al's p orbital along the axis of Vzz holds 0.86 electrons, and the two across it 0.75 each on average. These counts move charge from anions to cations, so they compare only between sites with like neighbours, and to about 0.03 electron. In our tests an imbalance of under 0.2 electron followed the gradient poorly.", "At Ta and Pd, a coarser mesh of k-points may change the gradient by up to a quarter, or by 0.04 × 10²¹ V/m² where it is small."]}, "run_times": {"this_property": ["Our DFT code, r²SCAN single point with electric field gradients (3 atoms, 21,952 k-points): 22 s on 16 vCPUs (AMD EPYC).", "Our DFT code, r²SCAN single point with electric field gradients (3 atoms, 8,000 k-points): 27 s on 4 vCPUs (AMD EPYC).", "Our DFT code, r²SCAN single point (3 atoms, 4,608 k-points): 22 s on 4 vCPUs (AMD EPYC).", "Together these used 9.1 vCPU-minutes."]}}